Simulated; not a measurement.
{"step": "MoI2* → MoI* + I*", "face": "Mo₃Si(110)", "about": "Part of a network of reactions for the thermal atomic layer deposition of Mo3Si on itself. The slab was cut from the crystal at rev-vdW-DF2's lattice (a = 4.891 Å), and is 6.7 Å thick, with its lowest 44% of atoms held and Si outermost. In rev-vdW-DF2 it had the lowest surface energy of 15 endings of 5 low-index faces that aren't polar, each in its smallest cell, at chemical potentials midway between those of the film's equilibria with its two neighbouring solids. In rev-vdW-DF2's tests of this slab with Cl, CO and an adatom, a finer k-mesh than the energies' moved an energy of adsorption by up to 0.008 eV (0.5%), a wider cell (where the site was the same) by 0.005 eV (0.3%), and more held layers by 0.05 eV (3.1%), where the percentages are of those energies' mean size.", "method": "Plane-wave PAW DFT in our DFT code. rev-vdW-DF2 made the structures and vibrations, from starts that learned potentials proposed, and r²SCAN+rVV10, optB88-vdW and RPBE are single points on those structures. optB88-vdW is close kin to rev-vdW-DF2, so their agreement shows little, and RPBE has no dispersion, so it binds large fragments too weakly. A star marks what is adsorbed. Each fragment is alone in its cell on a clean face, where a film that grows is crowded and rough. Energies are electronic, with no zero-point energy unless they say so. The slab is Mo48Si24, with its lowest 32 atoms held, in a cell of 1.35 nm² by 22.5 Å, with a dipole correction. Its k-mesh is 2×2 shifted for structures and 3×3 shifted for energies, which are extrapolated from a Gaussian smearing of 0.2 eV. Each energy had a search for lower electronic states. rev-vdW-DF2's also tested for a magnet, and the other methods have spin only where it found one. Wavenumbers are with the slab held still, so by the reduced mass the stretch of a bond to one of its atoms is too low, by up to about half where that atom is much the lighter. Reactants and products are each at their lowest found, and apart, from runs that aren't among those timed here. Atoms count as bonded within 1.22 times the sum of their covalent radii plus 0.1 Å, and hollows of different stacking aren't told apart.", "search": "The learned potential PET-MAD began 18 scans and 40 guesses with the bonds half made, and refined the lowest, which it also tried at 24 other places. Another learned potential climbed from 32 copies of the lowest tops. DFT tried 4 of the lowest paths, and a lower one may exist. Moves between sites and conformers are taken to be faster than the step. One calculator jumped between all these structures, which is the likely cause of any warning on its trajectory's energy.", "known_errors": ["Against 15 barriers of small molecules on Ru, Rh, Ir and NiAl, derived from measurements (three are those of functionals that match molecular beams, one of them RPBE), the mean absolute error was 0.41 eV (46% of the mean size) in rev-vdW-DF2, 0.50 (55%) in r²SCAN+rVV10, 0.35 (39%) in optB88-vdW and 0.16 (18%) in RPBE. On average rev-vdW-DF2 put the 7 from the gas 0.56 eV (77%) too low, the 5 splittings on the surface 0.29 eV (31%) too low and the 3 recombinations 0.28 eV (22%) too high. In rev-vdW-DF2, 29 differences between them of over 0.2 eV (0.87 on average) were 58% off, and 86% had the right sign. So rev-vdW-DF2 missed our pass mark (0.2 eV and 25%, with differences under 50% off and 85% right in sign). RPBE met it. Trends between faces are barely tested. No measured case had a halogen, a precursor or a large ligand, or was on Mo or a silicide.", "In all 26 whole reactions that were checked against tabulated enthalpies (of metal halides, carbonyls and RuO₄), all four methods put the way from the gaseous precursor to the film too far uphill, by a mean 1.6 to 1.9 eV a molecule (47% to 57% of the mean size). Their spread doesn't show this error, and how it's shared among the steps is unknown.", "A random 162 steps were searched again on PET-MAD alone, about three times as hard and from another seed. In rev-vdW-DF2 its top was over 0.1 eV lower (about 14% of a typical barrier) in 24, and that much higher in 11. Only 10 of the lower ones were converged saddles that lead to the products, and those were at most 0.5 eV lower.", "As a test of the program alone, VASP made r²SCAN+rVV10 single points on the same structures for 1099 steps of smaller fragments without spin. Its barriers differed from our DFT code's by a mean 0.004 eV (0.6% of their mean size), and by at most 0.03."], "outcome": "The top is a saddle that was converged on DFT's forces, with a negative curvature along its mode. DFT relaxations from its two sides gave the structures before and after it. Those could stop at 0.05 eV/Å, so either may be a shelf and no true minimum.", "top_above_the_reactants_eV": {"rev-vdW-DF2": 0.5, "r²SCAN+rVV10": 0.54, "optB88-vdW": 0.47, "RPBE": 0.33, "range": "0.21 eV, 46% of their mean size (0.07 eV without RPBE)"}, "reaction_energy_eV": {"rev-vdW-DF2": 0.47, "r²SCAN+rVV10": 0.5, "optB88-vdW": 0.45, "RPBE": 0.22, "range": "0.28 eV, 68% of their mean size (0.05 eV without RPBE)", "signs": "agree"}, "rates": {"about": "By transition-state theory, at kT/h over the highest in free energy of the top and the two sides, with no tunnelling, diffusion or count of equivalent paths. Where two fragments meet, a constant is per site, and is to be multiplied by both coverages. The adsorbate's atoms vibrate harmonically on a rigid slab, with imaginary modes and those under 50 cm⁻¹ raised to that, which understates the entropy of what is loosely bound.", "°C": [200, 300, 400], "forward": {"rev-vdW-DF2_zero_point_change_to_the_top_eV": -0.01, "rev-vdW-DF2_prefactor_over_the_top_at_300_°C_per_s": "4.1e+12", "log10_rate_constant_per_s": {"rev-vdW-DF2": [7.4, 8.3, 9.0], "r²SCAN+rVV10": [6.9, 7.9, 8.6], "optB88-vdW": [7.7, 8.6, 9.2], "RPBE": [9.2, 9.8, 10.2], "range": [2.3, 1.9, 1.6], "range_without_RPBE": [0.8, 0.7, 0.6]}}, "backward": {"rev-vdW-DF2_zero_point_change_to_the_top_eV": 0.0, "rev-vdW-DF2_prefactor_over_the_top_at_300_°C_per_s": "1.7e+12", "log10_rate_constant_per_s": {"rev-vdW-DF2": [12.0, 12.1, 12.1], "r²SCAN+rVV10": [11.8, 11.9, 11.9], "optB88-vdW": [12.1, 12.1, 12.1], "RPBE": [11.0, 11.3, 11.4], "range": [1.1, 0.8, 0.7], "range_without_RPBE": [0.3, 0.2, 0.2]}}}, "in_rev-vdW-DF2": {"apart": {"MoI2*": "Mo to 5 Mo and 2 Si; I to 1 Mo (×2)", "MoI*": "Mo to 3 Mo and 3 Si", "I*": "I to 1 Mo and 1 Si"}, "along_the_path": {"before": {"eV_against_the_top_on_the_structures_mesh": -0.24, "parting_Mo1–I2_Å": 2.94, "bonded": "Mo to 3 Mo and 3 Si; I to 1 Mo; I to 1 Si"}, "top": {"eV_against_the_top_on_the_structures_mesh": 0.0, "parting_Mo1–I2_Å": 3.88, "bonded": "Mo to 3 Mo and 3 Si; I to 1 Mo and 1 Si"}, "after": {"eV_against_the_top_on_the_structures_mesh": -0.01, "parting_Mo1–I2_Å": 4.22, "bonded": "Mo to 3 Mo and 3 Si; I to 1 Mo and 1 Si"}}, "at_the_top": {"bonds_to_the_slab_Å": {"Mo1–Mo(s)": [2.43, 2.87, 2.88], "Mo1–Si(s)": [2.55, 2.68, 2.79], "I2–Mo(s)": [2.9], "I2–Si(s)": [2.94]}, "own_bonds_Å": {"Mo1–I3": 2.63}, "bader_charge_e": -0.29, "bader_charges_e": {"Mo1": 0.45, "I2": -0.36, "I3": -0.38}, "work_function_eV": {"clean": 4.7, "with_it": 5.17}, "d_band_centre_of_the_bonded_atoms_when_clean_eV": -0.34, "largest_move_of_a_slab_atom_Å": 0.17, "wavenumbers_cm-1": "29i 14 27 39 78 103 105 170 249", "structure_Å": "Mo1 0.00 0.00 0.93; I2 -3.65 -0.20 2.20; I3 0.72 -0.04 3.46; Mo(s) 0.66 -1.29 -1.56; Mo(s) -1.38 0.14 -1.58; Mo(s) 1.12 1.49 -0.63; Si(s) -1.29 2.21 0.10; Si(s) 2.61 -0.51 0.08; Si(s) -1.33 -2.00 0.08; Mo(s) -3.74 -1.12 -0.54; Si(s) -5.38 0.80 0.04"}}, "run_times": ["a search for a fragment's poses with the learned potential PET-MAD (75 atoms): 362 s on 16 vCPUs (AMD EPYC).", "a search for a step's saddles with the learned potential PET-MAD (75 atoms): 703 s on 16 vCPUs (AMD EPYC).", "rev-vdW-DF2 search for a saddle and its ends in our DFT code, with the learned potential PET-MAD choosing the steps, 2 runs (75 atoms): 500 to 983 s each on 16 vCPUs (AMD EPYC, Intel Xeon).", "rev-vdW-DF2 relaxation of a slab in our DFT code (72 atoms): 31 s on 16 vCPUs (AMD EPYC).", "rev-vdW-DF2 single point on a slab in our DFT code, with a search for lower electronic states, 3 runs (72 to 75 atoms): 19 to 317 s each on 16 vCPUs (AMD EPYC).", "r²SCAN+rVV10 single point on a slab in our DFT code, with a search for lower electronic states, 2 runs (72 to 75 atoms): 95 to 200 s each on 16 vCPUs (AMD EPYC).", "optB88-vdW single point on a slab in our DFT code, with a search for lower electronic states, 2 runs (72 to 75 atoms): 30 to 53 s each on 16 vCPUs (AMD EPYC).", "RPBE single point on a slab in our DFT code, with a search for lower electronic states, 2 runs (72 to 75 atoms): 39 to 60 s each on 16 vCPUs (AMD EPYC).", "searches for saddles and their ends with a learned potential, and not DFT (75 atoms): 19 s on one shared H100.", "rev-vdW-DF2 force constants of an adsorbate by finite differences in our DFT code (75 atoms): 276 s on 16 vCPUs (AMD EPYC)."]}